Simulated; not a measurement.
{"formula": "CaCo3Si2", "space_group": "P6/mmm", "property": "surface energy and work function", "of": {"face": "(0 0 0 1)", "terminations": ["3 Co, with CaSi2 at 1.76 Å beneath it as cut", "CaSi2, with 3 Co at 1.76 Å beneath it as cut"]}, "method": {"name": "r²SCAN on a slab", "program": "dft"}, "notes": ["The cut breaks 25.9 Ca–Co (3.11 to 3.14 Å), 25.9 Co–Si (2.30 to 2.31 Å) and 4.3 Ca–Ca (3.51 Å) bonds per nm², for the two new faces together.", "The slab's two sides differ, so its energy and stress are their means, and any pair of numbers is in the order of the terminations.", "The slab is bare and stoichiometric. A learned potential (PET-OMat) chose its cut and starting positions, from which r²SCAN relaxed it, with its middle held.", "The remaining notes are on the crystal's structure and ground state.", "r²SCAN puts the magnetic metals Cr, Fe and Co too low in energy beside many of their compounds, so one that has been made can seem unstable, most of all where that element is among its competing phases.", "r²SCAN can give a metal moments that are too large, or that the real one lacks, and can choose the wrong order."], "caution": "Some of these results are doubtful; see the notes after them.", "structure": {"cell": {"a": 5.172, "c": 3.512}, "sites": [["Ca", "1a", 0, 0, 0], ["Co", "3g", 0.5, 0, 0.5], ["Si", "2c", "1/3", "2/3", 0]], "relaxed_in": "r²SCAN", "starting_structure": "a calculated one from the Alexandria database", "slab": {"atoms": 24, "thickness_A": 14.0, "surface_cell": {"a": 5.13, "b": 5.19, "gamma": 60.4}}}, "values": {"mean_surface_energy_J_per_m2": null, "work_function_eV": null}, "ground_state": {"method": "r²SCAN", "program": "dft", "energy_above_hull_meV_per_atom": 86, "magnetic_order": "antiferromagnetic"}, "notes_on_the_results": {"notes": ["The slab, or the cell that it's set against, may not have kept the crystal's state of spins and orbitals. So its figures are unreliable, and none is given as a value.", "The remaining notes are on the crystal's structure and ground state.", "In its magnetic order, a distortion strains the crystal by up to 0.9%, which is averaged out in the structure that is given."], "on_the_method": {"known_error": "None applies, since it gives no value."}}, "run_times": {"this_property": ["The learned potential PET-OMat, first guess at the structure, which DFT may not use (12 atoms): 7 s on 4 vCPUs (AMD EPYC).", "The learned potential PET-OMat, screening and relaxations of candidate slabs, 3 runs (at most 96 atoms): from 1.9 min (1 face) to 5.8 min (11 faces) on 16 vCPUs, summing to 9.8 min.", "r²SCAN relaxation in a fixed cell, 6 runs (spin-polarised, cell with vacuum): from 2.0 min (36 atoms, 48 k-points, 5 steps) to 21 min (60 atoms, 25 k-points, 7 steps) on 16 vCPUs, summing to 53 min.", "r²SCAN single point, 10 runs (spin-polarised): from 62 s (12 atoms, 1,210 k-points) to 14 min (60 atoms, 49 k-points, cell with vacuum) on 16 vCPUs, summing to 48 min.", "Together these used 30 vCPU-hours.", "These runs were for 6 cuts of its faces together."]}}